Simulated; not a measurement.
{"kind": "a ferroelectric domain wall's energy and its barrier to moving", "material": "ZrO₂", "phase": "the polar orthorhombic phase (Pca2₁), with its long axis a, its polar and spacer layers of oxygen stacked along b, and its polar axis c. Its non-polar parent is taken as the cubic fluorite", "condition": "a bulk crystal strained across its polar axis, by 0% along a and −3% along b, with c relaxed, as in a film", "wall": "180° wall on (010), with the tetragonal pattern reversed and the polar layers in register, which is locally Pbca", "domains": "B is A under the operation (a,b,−c) about a cation's site of the cubic fluorite. The tetragonal pattern is the oxygen columns' alternating shift along a.", "route": "As the wall moves, each oxygen stays within its own tetrahedron of cations. A layer at the wall can shear into the monoclinic phase, which may be lower, and isn't counted as a form of this wall.", "method": "Plane-wave PAW DFT at 0 K, with no applied field and no zero-point energy, in our DFT code, whose builds are named with the runs below. The main method is r²SCAN+rVV10, on whose forces the structures were relaxed. The periodic cell has 132 sites and two walls, and is 54 Å long. Its first two vectors are the single domain's, and its third was free, under that domain's own stress, so that the energies are enthalpies. The two domains were joined at a plane and relaxed, from 1 start. The learned potential PET-MAD then relaxed 15 shaken or shifted copies of one wall, and found no other low form that passed our tests, which bar a sheared one. The step is a climbing elastic band of 11 images, on which one wall moves by 4.91 Å to its next like place, everywhere at once. PET-MAD relaxed 4 starting paths, and DFT 2 of them, with steps that the potential proposed. The barrier counts from the wall's own form, and a band can pass a monoclinic layer that lies lower than its images show. For those starts and steps, a rough term for long-range electric fields was added to the potential. All that was done again in r²SCAN and PBEsol, each from its own relaxed crystal. The values in LDA and HSE06 are single points on the main method's structures, stretched to each one's own lattice, which tend to agree better than separate relaxations would. Our DFT code's energies are on a 4×4×1 k-mesh through Γ, where the relaxations had it shifted, at a cutoff of 540 eV (510 in HSE06). Its search for lower electronic states was on for each of those points, which were closed shells, without spin. A real wall moves far more easily, by small nuclei and with the help of heat.", "numerical_checks": "In a few early wurtzites and PbTiO₃, VASP's wall energies and barriers on the same structures lay within 3% of these. In 19 walls a search three times as wide changed no energy by over 0.1%, and lowered no barrier by over 3.4 mJ/m² (7%). In short cells of 17 wurtzites and PbTiO₃ the RPA's wall energies lay 3 to 14% over r²SCAN's, and its barriers within 9%. In AgI, CuI and CuBr its energies were 25 to 290% higher, and its barriers up to 41%. In nine fluorites its energies lay within 3%, but for the Pbca wall's, which were about 10 mJ/m² (35 to 71%) lower, and its barriers were up to 54% higher. In longer cells GaN's values moved by under 1%, and the energy and barrier of PbTiO₃'s 90° wall by 1.5 and 11%.", "series": ["The 180° wall on (010), with the tetragonal pattern reversed and the polar layers in register, which is locally Pbca, moving so that each oxygen stays within its own tetrahedron of cations, in bulk ZrO₂ that is strained across its polar axis, changing the strain along b"], "lab_check": "No measured wall energy, barrier or binding energy was found for HfO₂ or ZrO₂, so these values are unchecked. Of the first twelve 180° walls calculated in Hf₀.₅Zr₀.₅O₂, the main method's lowest is the one that is locally Pbca, which is the one that has been imaged (PMC8814215). That is a weak test, since earlier calculations agree. A preprint's line scans find more La at two of HfO₂'s walls than in the domains (arXiv:2603.15041), and our mark, set beforehand, was that La paired with a vacancy binds by over 0.05 eV at more than half of the walls. It does so at four of the six that were calculated, one of them by only 0.07 eV, and the other two give no binding, since the vacancy hops. That too is weak, as it tests only a sign, and our rule for telling a hop was settled after those runs.", "wall_energy_mJ_per_m2": {"r²SCAN+rVV10": -62.5, "r²SCAN": -51.4, "PBEsol": -54.1, "LDA": -61.8, "HSE06": -42.7}, "barrier_to_one_step_mJ_per_m2": {"r²SCAN+rVV10": 532.9, "r²SCAN": 516.1, "PBEsol": 483.9, "LDA": 487.6, "HSE06": 490.7}, "agreement": "The methods agree on the sign of the wall's energy, and span 32% of the largest value. The methods agree on the sign of the barrier, and span 9% of the largest value.", "frame": "The wall lies in the xy plane, with the domain A above it and B below, and a step moves it upwards, so that B grows. From the non-polar parent, A's cations are shifted against its anions towards +x, and B's towards −x, and at a 90° wall both towards +z as well. A row is a line of atoms along x.", "in_r²SCAN+rVV10": {"single_domain": {"lattice_Å": {"a": 5.271, "b": 4.909, "c": 5.136}, "tensile_stress_GPa": {"a": -3.7, "b": -10.0, "c": 0.0}, "change_of_polarisation_as_the_wall_passes_by_Berry_phases_µC_per_cm2": 120.8}, "expansion_across_the_wall_pm": -5, "offset_of_A's_cation_lattice_from_B's_along_x_and_y_pm": [-10, 0], "rows_across_the_wall": {"columns": "element, height above the wall (Å), shift along x (Å) from the middle of its four cations in the cubic parent", "rows": ["O -7.4 0.634", "O -7.4 0.637", "O -4.9 -0.007", "O -4.9 -0.007", "O -2.5 0.658", "O -2.5 0.673", "O 0.0 0.015", "O 0.0 -0.015", "O 2.4 -0.672", "O 2.4 -0.658", "O 4.9 0.007", "O 4.9 0.006", "O 7.3 -0.636", "O 7.3 -0.633"]}, "bonds_and_charges": {"about": "An ion's neighbours are the counter-ions within 1.27 times the mean of its three shortest bonds.", "in_a_domain": {"O": {"least_and_most_Bader_charge": [-1.35, -1.34]}, "Zr": {"ions_by_number_of_neighbours": {"7": 4}, "shortest_mean_longest_bond_Å": [2.013, 2.149, 2.222], "least_and_most_Bader_charge": [2.69, 2.69]}}, "within_2.9_Å_of_the_wall": {"O": {"least_and_most_Bader_charge": [-1.35, -1.33]}, "Zr": {"ions_by_number_of_neighbours": {"7": 4}, "shortest_mean_longest_bond_Å": [2.013, 2.147, 2.214], "least_and_most_Bader_charge": [2.68, 2.68]}}, "the_same_at_the_top_of_the_step": {"Zr": {"ions_by_number_of_neighbours": {"7": 2, "8": 2}, "shortest_mean_longest_bond_Å": [2.029, 2.186, 2.532], "least_and_most_Bader_charge": [2.68, 2.71]}, "O": {"least_and_most_Bader_charge": [-1.36, -1.31]}}}, "step": {"wall's_area_in_the_cell_Å2": 27.1, "images'_energies_meV": [0, 85, 347, 717, 900, 600, 273, 595, 901, 708, 332, 71, 0], "share_of_the_step's_dipole_by_formal_charges": [0.0, 0.06, 0.15, 0.26, 0.38, 0.49, 0.5, 0.5, 0.61, 0.73, 0.85, 0.94, 1.0], "furthest_move": "O, by 1.90 Å", "order": "The cell's 2 moving rows go one after another.", "field_that_would_tilt_every_image_below_the_start_to_first_order_MV_per_cm": 27.0}}, "in_r²SCAN": {"lattice_Å": {"a": 5.286, "b": 4.92, "c": 5.15}, "tensile_stress_GPa": {"a": -3.5, "b": -10.0, "c": 0.0}, "change_of_polarisation_as_the_wall_passes_by_Berry_phases_µC_per_cm2": 116.6}, "in_PBEsol": {"lattice_Å": {"a": 5.256, "b": 4.899, "c": 5.125}, "tensile_stress_GPa": {"a": -3.6, "b": -9.6, "c": 0.0}, "change_of_polarisation_as_the_wall_passes_by_Berry_phases_µC_per_cm2": 121.6}, "band_edges": {"about": "On the k-mesh, with the potentials lined up in the middles of the domains.", "r²SCAN+rVV10": {"gap_of_a_single_domain_eV": 4.335, "gap_of_the_cell_with_walls_eV": 4.3, "shifts_of_its_valence_and_conduction_edges_eV": [-0.01, -0.04]}, "HSE06": {"gap_of_a_single_domain_eV": 5.452, "gap_of_the_cell_with_walls_eV": 5.415, "shifts_of_its_valence_and_conduction_edges_eV": [-0.01, -0.04]}}, "structure_in_r²SCAN+rVV10": {"about": "The atoms within 5.5 Å of the plane where the domains were joined, in Å.", "cell": [[5.136, 0.0, 0.0], [0.0, 5.271, 0.0], [0.001, -0.001, 53.893]], "atoms": ["O 1.328 1.380 -4.662", "O 3.896 1.255 -4.661", "O 1.328 4.019 -5.120", "O 3.896 3.888 -5.120", "Zr 0.052 2.816 -3.766", "Zr 2.620 -0.181 -3.766", "O 1.985 0.649 -2.038", "O 4.553 1.986 -2.038", "O 2.000 3.288 -2.844", "O 4.568 4.618 -2.844", "Zr 0.034 0.185 -1.116", "Zr 2.602 2.451 -1.116", "O 1.303 1.386 0.243", "O 3.872 1.249 0.243", "O 1.273 3.885 -0.249", "O 3.841 4.022 -0.249", "Zr -0.026 2.820 1.109", "Zr 2.542 -0.185 1.109", "O 0.576 1.982 2.837", "O 3.145 0.653 2.837", "O 0.591 4.621 2.032", "O 3.159 3.285 2.032", "Zr -0.045 0.180 3.760", "Zr 2.524 2.455 3.760", "O 1.248 1.252 5.114", "O 3.816 1.383 5.114", "O 1.247 3.890 4.655", "O 3.815 4.016 4.655"]}, "run_times": ["r²SCAN+rVV10 relaxation of the unit cell in our DFT code, with starts or steps proposed by the learned potential PET-MAD, and its Berry phases, 2 runs (12 atoms): 42 to 179 s each on 8 vCPUs (AMD EPYC, Intel Xeon).", "r²SCAN+rVV10 relaxations and elastic bands of a clean wall in our DFT code, with starts or steps proposed by the learned potential PET-MAD and a rough term for long-range fields (132 atoms): 16,497 s on 16 vCPUs (Intel Xeon).", "r²SCAN+rVV10 single points in our DFT code, with a search for lower electronic states (132 atoms): 586 s on 16 vCPUs (AMD EPYC).", "LDA relaxation of the unit cell in our DFT code, with starts or steps proposed by the learned potential PET-MAD, and its Berry phases, 2 runs (12 atoms): 42 to 48 s each on 8 vCPUs (AMD EPYC).", "LDA single points in our DFT code, with a search for lower electronic states (132 atoms): 176 s on 16 vCPUs (Intel Xeon).", "HSE06 relaxation of the unit cell in our DFT code, with starts or steps proposed by the learned potential PET-MAD, 2 runs (12 atoms): 51 to 54 s each on 8 vCPUs (AMD EPYC).", "HSE06 single points in our DFT code, with a search for lower electronic states (132 atoms): 2,165 s on 32 vCPUs (AMD EPYC).", "r²SCAN relaxation of the unit cell in our DFT code, with starts or steps proposed by the learned potential PET-MAD, and its Berry phases, 2 runs (12 atoms): 49 to 162 s each on 8 vCPUs (AMD EPYC, Intel Xeon).", "r²SCAN relaxations and elastic bands of a clean wall in our DFT code, with starts or steps proposed by the learned potential PET-MAD and a rough term for long-range fields, 2 runs (132 atoms): 7,793 to 13,584 s each on 16 vCPUs (AMD EPYC, Intel Xeon).", "r²SCAN single points in our DFT code, with a search for lower electronic states (132 atoms): 2,284 s on 16 vCPUs (Intel Xeon).", "PBEsol relaxation of the unit cell in our DFT code, with starts or steps proposed by the learned potential PET-MAD, and its Berry phases, 2 runs (12 atoms): 51 to 200 s each on 8 vCPUs (AMD EPYC, Intel Xeon).", "PBEsol relaxations and elastic bands of a clean wall in our DFT code, with starts or steps proposed by the learned potential PET-MAD and a rough term for long-range fields, 2 runs (132 atoms): 5,614 to 11,247 s each on 16 vCPUs (Intel Xeon).", "PBEsol single points in our DFT code, with a search for lower electronic states (132 atoms): 506 s on 16 vCPUs (Intel Xeon)."]}